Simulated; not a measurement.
{"formula": "Sr2YS3", "space_group": "P-3m1", "property": "relaxed structure and formation energy", "method": {"name": "r²SCAN", "program": "dft", "known_error": "On compounds other than oxides and halides in our tests, it missed measured formation enthalpies by 0.06 eV per atom and volumes by 1.6% on average. Its competing phases and elements may have used any of our builds. Put on one zero, their energies agreed within 0.13 meV per atom in nine of ten, but about one magnetic run in fifty ended in another state."}, "notes": ["A learned potential took the relaxation's first steps, and DFT finished it. No distortion of lower symmetry was looked for, except any that an order of spins or orbitals brings, so the crystal may be unstable against one.", "The hull is built from a list of measured and predicted phases of these elements, in the same method. Most of those were relaxed by a learned potential and then loosely by DFT, which in a few left the potential's cell as it was.", "In our tests the cohesive energies of 22 transition metals missed by 0.4 eV per atom on average, and a compound carries its elements' errors in proportion.", "The states at the Fermi level are averaged over about 0.1 eV.", "A label such as S1 counts that element's sites, in the structure's order.", "The formation energy is relative to fcc Sr (ferromagnetic in r²SCAN, unlike the real metal; the moments lower that metal by about 8 meV per Sr atom), hcp Y (ferromagnetic in r²SCAN, unlike the real metal; the moments lower that metal by about 40 meV per Y atom) and orthorhombic S₈.", "Our list of phases has no other structure of this formula, so none was compared."], "values": {"formation_energy_eV_per_atom": -2.367, "energy_above_hull_meV_per_atom": 30, "cohesive_energy_eV_per_atom": 5.13, "band_gap_eV": 0.0, "states_at_fermi_level_per_eV_per_atom": 0.23, "unenhanced_sommerfeld_coefficient_mJ_per_K2_per_mol_of_atoms": 0.55, "density_g_per_cm3": 4.0, "volume_Å3_per_atom": 24.91, "magnetic_order": "none", "dimensions_of_bonding": 3, "is_polar": false, "nearest_neighbours_Å": {"Y–S": 2.82, "Sr–S": 2.96}, "neighbours": {"Sr": "6 S (3 at 2.96 and 3 at 2.99 Å) [SrS₆ octahedron, angles 87 to 93°]", "Y": "6 S at 2.82 Å [YS₆ octahedron, angles 87 to 93°]", "S1": "6 Sr at 2.96 Å", "S2": "3 Y at 2.82 Å and 3 Sr at 2.99 Å"}, "lowest_mixture_of_other_formulas": [{"formula": "SrS", "space_group": "Fm-3m", "share_of_atoms": 0.667, "formation_energy_eV_per_atom": -2.464, "structure_is_from": "the Materials Project"}, {"formula": "YS", "space_group": "Fm-3m", "share_of_atoms": 0.333, "formation_energy_eV_per_atom": -2.264, "structure_is_from": "the Materials Project"}], "energy_above_that_mixture_meV_per_atom": 30}, "structure": {"cell": {"a": 4.102, "c": 10.257}, "sites": [["Sr", "2d", "1/3", "2/3", 0.3274], ["Y", "1a", 0, 0, 0], ["S", "1b", 0, 0, 0.5], ["S", "2d", "1/3", "2/3", 0.8507]], "relaxed_in": "r²SCAN", "before_relaxation": {"source": "a calculated one from the Open Quantum Materials Database", "space_group": "P-3m1", "cell": {"a": 4.107, "c": 10.255}, "sites": [["Sr", "2d", "1/3", "2/3", 0.3279], ["Y", "1a", 0, 0, 0], ["S", "1b", 0, 0, 0.5], ["S", "2d", "1/3", "2/3", 0.8498]]}}, "notes_on_the_results": {"notes": ["Through its 6 S, Sr shares edges with 9 Sr and 3 Y, and corners with 3 Sr (Sr–S–Sr 180°) and 3 Y. Through its 6 S, Y shares edges with 6 Sr and 6 Y, and corners with 6 Sr.", "No lower state came from starting with parallel or opposed spins."]}, "run_times": {"relaxation_and_ground_state": ["The learned potential PET-MAD, first guess at the structure, which DFT may not use (6 atoms): 11 s on 4 vCPUs (AMD EPYC).", "r²SCAN single point, 8 runs: from 6 s (6 atoms, 243 k-points, light settings) to 10 s (12 atoms, 144 k-points, spin-polarised, light settings) on 4 vCPUs (AMD EPYC), summing to 67 s.", "r²SCAN single point, 2 runs (12 atoms, 144 k-points, spin-polarised, light settings): 8 to 10 s each on 16 vCPUs (AMD EPYC).", "r²SCAN relaxation (6 atoms, 243 k-points, 5 steps): 11 s on 4 vCPUs (AMD EPYC).", "r²SCAN single point with band energies (6 atoms, 400 k-points, bands at 206 k-points): 12 s on 4 vCPUs (AMD EPYC).", "Together these used 12 vCPU-minutes."]}}